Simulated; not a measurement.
{"step": "cyclo[C(CH2CH3)CH2CH2CH2CH]* → cyclo[C(CH2CH3)CH2CH2CHCH]* + H*", "face": "Ir(111)", "about": "Part of a network of reactions for the thermal atomic layer deposition of Ir on itself. The slab was cut from the crystal at rev-vdW-DF2's lattice (a = 3.859 Å), and is 11.1 Å thick, with its lowest 67% of atoms held. In rev-vdW-DF2's tests of this slab with Cl, CO and an adatom, a finer k-mesh than the energies' moved an energy of adsorption by up to 0.02 eV (1.0%), a wider cell (where the site was the same) by 0.05 eV (2.3%), and more held layers by 0.06 eV (2.9%), where the percentages are of those energies' mean size.", "method": "Plane-wave PAW DFT in our DFT code. rev-vdW-DF2 made the structures and vibrations, from starts that learned potentials proposed, and r²SCAN+rVV10, optB88-vdW and RPBE are single points on those structures. optB88-vdW is close kin to rev-vdW-DF2, so their agreement shows little, and RPBE has no dispersion, so it binds large fragments too weakly. A star marks what is adsorbed. Each fragment is alone in its cell on a clean face, where a film that grows is crowded and rough. Energies are electronic, with no zero-point energy unless they say so. The slab is Ir96, with its lowest 64 atoms held, in a cell of 1.03 nm² by 30 Å, with a dipole correction. Its k-mesh is 2×2 shifted for structures and 3×3 shifted for energies, which are extrapolated from a Gaussian smearing of 0.2 eV. Each energy had a search for lower electronic states. rev-vdW-DF2's also tested for a magnet, and the other methods have spin only where it found one. Wavenumbers are with the slab held still, so by the reduced mass the stretch of a bond to one of its atoms is too low, by up to about half where that atom is much the lighter. Reactants and products are each at their lowest found, and apart, from runs that aren't among those timed here. Free molecules and solids were relaxed in rev-vdW-DF2 too, in cells and meshes of their own, and each method has one cutoff for them and the slab. Atoms count as bonded within 1.22 times the sum of their covalent radii plus 0.1 Å, and hollows of different stacking aren't told apart.", "search": "The learned potential PET-MAD began 18 scans and 40 guesses with the bonds half made, and refined the lowest, which it also tried at 24 other places. Another learned potential climbed from 32 copies of the lowest tops. DFT tried 4 of the lowest paths, and a lower one may exist. Moves between sites and conformers are taken to be faster than the step. One calculator jumped between all these structures, which is the likely cause of any warning on its trajectory's energy.", "known_errors": ["Against 15 barriers of small molecules on Ru, Rh, Ir and NiAl, derived from measurements (three are those of functionals that match molecular beams, one of them RPBE), the mean absolute error was 0.41 eV (46% of the mean size) in rev-vdW-DF2, 0.50 (55%) in r²SCAN+rVV10, 0.35 (39%) in optB88-vdW and 0.16 (18%) in RPBE. On average rev-vdW-DF2 put the 7 from the gas 0.56 eV (77%) too low, the 5 splittings on the surface 0.29 eV (31%) too low and the 3 recombinations 0.28 eV (22%) too high. In rev-vdW-DF2, 29 differences between them of over 0.2 eV (0.87 on average) were 58% off, and 86% had the right sign. So rev-vdW-DF2 missed our pass mark (0.2 eV and 25%, with differences under 50% off and 85% right in sign). RPBE met it. Trends between faces are barely tested. No measured case had a halogen, a precursor or a large ligand, or was on Mo or a silicide.", "A random 162 steps were searched again on PET-MAD alone, about three times as hard and from another seed. In rev-vdW-DF2 its top was over 0.1 eV lower (about 14% of a typical barrier) in 24, and that much higher in 11. Only 10 of the lower ones were converged saddles that lead to the products, and those were at most 0.5 eV lower.", "As a test of the program alone, VASP made r²SCAN+rVV10 single points on the same structures for 1099 steps of smaller fragments without spin. Its barriers differed from our DFT code's by a mean 0.004 eV (0.6% of their mean size), and by at most 0.03."], "outcome": "The top is a saddle that was converged on DFT's forces, with a negative curvature along its mode. DFT relaxations from its two sides gave the structures before and after it. Those could stop at 0.05 eV/Å, so either may be a shelf and no true minimum.", "top_above_the_reactants_eV": {"rev-vdW-DF2": 0.42, "r²SCAN+rVV10": 0.39, "optB88-vdW": 0.53, "RPBE": 0.52, "range": "0.14 eV, 30% of their mean size (0.14 eV without RPBE)"}, "top_above_the_free_molecule_eV": {"rev-vdW-DF2": -1.07, "r²SCAN+rVV10": -1.44, "optB88-vdW": -0.95, "RPBE": 0.88, "range": "2.32 eV, 214% of their mean size (0.49 eV without RPBE)", "signs": "differ, but only by RPBE's"}, "reaction_energy_eV": {"rev-vdW-DF2": -0.33, "r²SCAN+rVV10": -0.46, "optB88-vdW": -0.22, "RPBE": -0.2, "range": "0.26 eV, 86% of their mean size (0.24 eV without RPBE)", "signs": "agree"}, "rates": {"about": "By transition-state theory, at kT/h over the highest in free energy of the top and the two sides, with no tunnelling, diffusion or count of equivalent paths. Where two fragments meet, a constant is per site, and is to be multiplied by both coverages. The adsorbate's atoms vibrate harmonically on a rigid slab, with imaginary modes and those under 50 cm⁻¹ raised to that, which understates the entropy of what is loosely bound.", "°C": [200, 300, 400], "forward": {"rev-vdW-DF2_zero_point_change_to_the_top_eV": -0.13, "rev-vdW-DF2_prefactor_over_the_top_at_300_°C_per_s": "8.2e+12", "log10_rate_constant_per_s": {"rev-vdW-DF2": [9.8, 10.4, 10.8], "r²SCAN+rVV10": [10.1, 10.6, 11.0], "optB88-vdW": [8.6, 9.4, 10.0], "RPBE": [8.7, 9.5, 10.1], "range": [1.5, 1.2, 1.0], "range_without_RPBE": [1.5, 1.2, 1.0]}}, "backward": {"rev-vdW-DF2_zero_point_change_to_the_top_eV": 0.01, "rev-vdW-DF2_prefactor_over_the_top_at_300_°C_per_s": "3.3e+12", "log10_rate_constant_per_s": {"rev-vdW-DF2": [4.5, 5.9, 6.9], "r²SCAN+rVV10": [3.3, 4.9, 6.1], "optB88-vdW": [4.4, 5.9, 6.9], "RPBE": [4.8, 6.1, 7.1], "range": [1.5, 1.2, 1.0], "range_without_RPBE": [1.2, 1.0, 0.8]}}, "from_the_gas": {"about": "Of an ideal gas that is trapped at every collision, and then either leaves or takes this step, on 15 sites a nm².", "collisions_per_site_and_s_at_10_Pa": [8200.0, 7500.0, 6900.0], "log10_chance_per_collision": {"rev-vdW-DF2": [0.0, 0.0, 0.0], "r²SCAN+rVV10": [0.0, 0.0, 0.0], "optB88-vdW": [0.0, 0.0, 0.0], "RPBE": [-13.8, -12.4, -11.3], "range": [13.8, 12.4, 11.3], "range_without_RPBE": [0.0, 0.0, 0.0]}}}, "in_rev-vdW-DF2": {"apart": {"cyclo[C(CH2CH3)CH2CH2CH2CH]*": "C to 1 Ir (×2)", "cyclo[C(CH2CH3)CH2CH2CHCH]*": "C to 1 Ir (×3)", "H*": "H to 1 Ir"}, "along_the_path": {"before": {"eV_against_the_top_on_the_structures_mesh": -0.29, "parting_C11–H13_Å": 1.14, "bonded": "C to 1 Ir (×2)"}, "top": {"eV_against_the_top_on_the_structures_mesh": 0.0, "parting_C11–H13_Å": 1.49, "bonded": "C to 1 Ir (×3); H to 1 Ir"}, "after": {"eV_against_the_top_on_the_structures_mesh": -0.56, "parting_C11–H13_Å": 2.51, "bonded": "C to 1 Ir (×3); H to 3 Ir"}}, "at_the_top": {"bonds_to_the_slab_Å": {"C8–Ir(s)": [2.17], "C9–Ir(s)": [2.14], "C11–Ir(s)": [2.3], "H13–Ir(s)": [1.63]}, "own_bonds_Å": {"C1–C5": 1.52, "C5–C8": 1.53, "C8–C9": 1.52, "C9–C11": 1.51, "C11–C14": 1.53, "C8–C17": 1.55, "C14–C17": 1.54}, "bader_charge_e": -0.03, "bader_charges_e": {"C1": 0.02, "C5": 0.04, "C8": -0.08, "C9": -0.09, "C11": -0.09, "C14": 0.04, "C17": 0.02}, "work_function_eV": {"clean": 5.75, "with_it": 4.51}, "d_band_centre_of_the_bonded_atoms_when_clean_eV": -2.13, "largest_move_of_a_slab_atom_Å": 0.13, "wavenumbers_cm-1": "690i 64 107 122 161 165 185 218 241 281 372 375 436 453 557 651 673 733 764 806 894 907 923 936 973 997 1015 1035 1071 1098 1102 1151 1180 1188 1215 1230 1270 1283 1292 1345 1368 1387 1414 1420 1431 2067 2682 2727 2858 2865 2896 2918 2962 2969 2981 3005 3017", "structure_Å": "C1 0.00 0.00 3.16; H2 0.83 -0.25 3.84; H3 -0.94 -0.39 3.57; H4 0.20 -0.58 2.22; C5 -0.10 1.49 2.88; H6 -0.29 2.02 3.84; H7 -1.02 1.69 2.27; C8 1.10 2.17 2.23; C9 0.87 3.67 2.06; H10 0.07 4.10 2.69; C11 2.22 4.31 2.33; H12 2.16 5.38 2.58; H13 3.50 4.39 1.58; C14 2.87 3.42 3.39; H15 2.46 3.73 4.36; H16 3.97 3.52 3.45; C17 2.41 2.00 3.05; H18 2.22 1.41 3.96; H19 3.18 1.45 2.48; Ir(s) 1.41 1.74 0.13; Ir(s) 0.10 4.13 0.11; Ir(s) 2.83 4.16 0.11"}}, "notes": ["In RPBE the reactant lies above the free molecule at this structure, so that method's rates here mean little.", "No barrier was sought between the gas and its adsorbed state."], "run_times": ["a search for a fragment's poses with the learned potential PET-MAD (115 atoms): 350 s on 16 vCPUs (AMD EPYC).", "a search for a step's saddles with the learned potential PET-MAD (115 atoms): 1,102 s on 16 vCPUs (AMD EPYC).", "rev-vdW-DF2 search for a saddle and its ends in our DFT code, with the learned potential PET-MAD choosing the steps, 2 runs (115 atoms): 802 to 1,234 s each on 16 vCPUs (AMD EPYC).", "rev-vdW-DF2 relaxation of a slab in our DFT code (96 atoms): 58 s on 16 vCPUs (AMD EPYC).", "rev-vdW-DF2 single point on a slab in our DFT code, with a search for lower electronic states, 3 runs (96 to 115 atoms): 37 to 456 s each on 16 vCPUs (AMD EPYC).", "r²SCAN+rVV10 single point on a slab in our DFT code, with a search for lower electronic states, 2 runs (96 to 115 atoms): 276 to 346 s each on 16 vCPUs (AMD EPYC).", "optB88-vdW single point on a slab in our DFT code, with a search for lower electronic states, 2 runs (96 to 115 atoms): 68 to 70 s each on 16 vCPUs (AMD EPYC).", "RPBE single point on a slab in our DFT code, with a search for lower electronic states, 2 runs (96 to 115 atoms): 52 to 60 s each on 16 vCPUs (AMD EPYC).", "searches for saddles and their ends with a learned potential, and not DFT (115 atoms): 15 s on one shared H100.", "rev-vdW-DF2 force constants of an adsorbate by finite differences in our DFT code, 4 runs (115 atoms): 566 to 943 s each on 16 vCPUs (AMD EPYC)."]}